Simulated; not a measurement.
{"material": "amorphous SiO₂/largely crystalline HfO₂ with an oxide layer of 50% Rb and 50% Tb", "family": "dipole layers between amorphous silica and largely crystalline hafnia", "design": {"dopant": "Rb", "codopant": "Tb", "share": 50}, "added_cations_1e14_per_cm2": {"Rb": 3.63, "Tb": 3.63}, "method": "Learned potentials made this structure. NEP89 quenched the two films, and PET-MAD relaxed them, and then, with every mass set to 25 u, melted the middle of the stack at 5000 K, held it at 3200 K for 4.5 ps, cooled it to 1400 K in 9 ps and then to 100 K, and relaxed it. r²SCAN in our DFT code at 500 eV (PAW, Γ point, dipole correction) then relaxed it for up to 12 steps, towards 0.12 eV/Å. Atoms tagged 0 stayed where the potentials put them, and those tagged 2 moved as one body. The undoped stacks' and crystalline oxides' values were calculated beforehand in our DFT code, with the same PAW files. A threshold shift is the vacuum step of a blank, which is the same stack with a layer of HfO₂, less this stack's. The learned potential is poor for open 4f shells, so it melted Y in place of Tb, and only the DFT relaxation tells the two apart. There Tb is trivalent, with its 4f electrons held in the core, so their levels are left out of the gap.", "check_against_measurements": "This method missed its check: for six elements, differences between mean shifts were 0.32 V off, where 0.25 was allowed and predicting no change gives 0.44. That supports a large change's direction, and not its size. The other quantities are unchecked. No measured shift was compared for Rb. No measured shift was compared for Tb.", "limits": "There is no silicon channel, gate metal or fixed charge, and the layer was put at the interface by hand. The potentials have no explicit long-range electrostatics. PET-MAD's energies favour large dipoles more than r²SCAN's do, so it probably exaggerates differences between layers. The slab's free faces can set its gap. The melt's height is fixed by an assumed volume for each oxide, which the added thickness mostly repeats.", "note": "This is one small glass. Its step scatters from glass to glass by 0.6 to 1.2 V, depending on the layer, so only the mean of many is a prediction. A state's shares are as our DFT code divides it among the atoms, and another division would give other shares.", "caution": "Some of these results are doubtful; see the notes after them.", "zero_of_the_shifts": "The blank only adds HfO₂ to HfO₂, which should shift nothing, yet its vacuum step lies 0.26 ± 0.05 V from that of the stack with no layer, for an unknown cause. So the zero of these shifts is unsure by about that much, and those from the blank were mostly more negative than the measured ones.", "threshold_shift_of_all_cells_V": {"mean": -1.155, "standard_error": 0.095, "cells": 125, "mean_from_the_stack_with_no_layer": -0.887}, "r2SCAN": {"vacuum_step_hafnia_less_silica_eV": -1.101, "slab_gap_eV": 3.835, "highest_filled_state_shares": {"Si": 0.01, "O": 0.94, "Hf": 0.02, "Tb": 0.02, "Rb": 0.01}, "lowest_empty_state_shares": {"Si": 0.02, "O": 0.57, "Hf": 0.31, "Tb": 0.03, "Rb": 0.06}, "threshold_shift_V": -0.816, "largest_force_left_eV_per_angstrom": 0.118, "dopants": {"Rb": {"effective_coordination_number": 5.91, "oxygen_bond_angstrom": 2.932, "share_of_its_oxygens_on_Si": 0.72, "share_of_its_oxygens_on_Hf": 0.39}, "Tb": {"effective_coordination_number": 4.87, "oxygen_bond_angstrom": 2.237, "share_of_its_oxygens_on_Si": 0.47, "share_of_its_oxygens_on_Hf": 0.58}}, "Si_O_Si_bridges": 43, "oxygens_on_one_Si": 11, "O_O_bonds": 0}, "structure_from_the_learned_potentials": {"cell_angstrom": [10.5, 10.5, 29.0], "elements": "Si Si O O Si O Si O O O O O Si O O O Si O O O O Si O O Si O O O O O Si O O O O O O Si O O Si O O O Si O O O O O O Si O Si O O O Si O Si Si O Si Si Si Si Si O Si O Si O O O O Hf O Hf O O Hf O O Hf Hf Hf O Hf Hf O Hf O O O O O O O O Hf Hf O O O Hf Hf O Hf O O O O O Hf O O Hf Hf O O O Hf O O O O O Hf O O O Hf Hf O O O O Hf Hf Hf O O O O Tb Rb O O Rb Tb Tb O Rb Tb O O O O Rb O", "tags": "1110110010101001010011110011100110001110111001110010000001111010000001102221222211111211211112222121222122122211211222111121112111222122112121211111111111111111", "positions_angstrom": [[8.48, 8.489, 11.149], [0.028, 4.92, 11.192], [9.387, 7.767, 9.88], [8.092, 8.083, 7.635], [0.142, 2.641, 8.945], [7.541, 9.781, 10.682], [3.524, 4.917, 7.661], [3.116, 3.634, 6.716], [1.388, 9.982, 9.663], [4.098, 6.416, 5.169], [4.252, 3.156, 11.222], [0.769, 2.7, 5.74], [2.159, 1.28, 15.297], [2.774, 8.664, 6.139], [2.64, 6.227, 7.302], [7.598, 1.694, 9.623], [5.498, 5.743, 5.801], [0.328, 3.838, 10.005], [1.29, 6.825, 5.213], [4.812, 10.078, 5.733], [3.125, 8.156, 10.127], [4.472, 4.68, 10.563], [1.118, 6.169, 10.924], [3.663, 0.36, 10.635], [6.309, 0.128, 5.927], [5.06, 5.32, 7.308], [7.967, 10.305, 14.93], [3.741, 5.889, 11.444], [3.562, 4.623, 9.233], [6.863, 2.955, 7.37], [2.055, 2.389, 6.696], [5.109, 1.958, 9.074], [2.291, 7.898, 12.572], [10.346, 6.828, 7.554], [1.585, 2.335, 8.254], [8.13, 5.674, 8.648], [9.993, 9.499, 11.427], [7.473, 0.867, 11.024], [5.91, 1.164, 11.534], [6.619, 6.899, 5.745], [0.313, 0.2, 10.645], [10.121, 1.296, 9.685], [8.231, 8.442, 12.829], [3.594, 10.123, 8.168], [2.75, 7.057, 5.908], [8.882, 5.191, 11.098], [6.102, 4.925, 10.429], [7.257, 7.221, 10.87], [6.418, 1.572, 5.168], [9.166, 7.465, 5.313], [8.474, 1.439, 12.086], [3.431, 10.082, 6.562], [10.021, 4.987, 5.803], [7.791, 7.989, 6.028], [2.642, 0.963, 6.198], [6.151, 4.342, 5.194], [6.517, 0.387, 7.512], [2.493, 7.034, 11.219], [2.208, 0.212, 16.581], [2.969, 9.739, 9.623], [4.666, 1.661, 10.595], [9.66, 3.036, 7.723], [7.564, 5.74, 10.258], [9.029, 7.041, 8.474], [10.364, 6.546, 5.943], [6.956, 3.012, 5.737], [6.589, 1.735, 8.398], [8.534, 3.008, 5.341], [9.867, 3.431, 6.148], [0.254, 4.297, 12.657], [8.503, 8.824, 14.443], [7.341, 9.453, 5.475], [6.087, 7.288, 23.826], [8.479, 9.037, 21.819], [3.279, 0.287, 23.773], [2.005, 3.934, 17.393], [5.758, 2.038, 22.015], [9.896, 0.284, 22.304], [6.086, 0.288, 23.826], [3.23, 9.038, 21.817], [0.226, 6.929, 18.361], [8.763, 1.391, 17.69], [0.721, 1.043, 14.629], [5.825, 0.057, 18.7], [1.17, 2.196, 19.972], [7.23, 9.037, 23.403], [2.037, 7.274, 19.188], [8.254, 2.002, 19.672], [4.645, 7.288, 22.299], [3.84, 4.734, 17.734], [3.109, 9.078, 19.717], [2.48, 2.83, 15.683], [7.354, 0.161, 20.075], [5.758, 5.537, 22.014], [3.229, 2.038, 21.817], [0.837, 0.284, 23.829], [3.229, 5.541, 21.817], [4.661, 8.158, 15.44], [8.527, 3.788, 23.778], [8.004, 5.778, 19.677], [1.982, 5.534, 23.404], [6.086, 3.788, 23.828], [0.507, 9.036, 22.016], [0.914, 2.321, 17.981], [7.232, 5.537, 23.404], [1.982, 2.035, 23.404], [9.188, 5.733, 18.125], [7.231, 2.036, 23.405], [0.837, 3.785, 23.832], [3.278, 3.787, 23.772], [6.477, 5.756, 18.068], [4.35, 7.318, 20.205], [8.479, 2.038, 21.82], [5.789, 3.882, 18.22], [4.246, 9.204, 17.993], [3.279, 7.288, 23.775], [9.894, 7.285, 22.304], [4.646, 3.788, 22.3], [4.508, 0.026, 20.201], [9.955, 3.309, 20.188], [7.396, 3.874, 19.627], [3.444, 5.58, 19.72], [0.507, 5.535, 22.017], [5.633, 0.493, 16.517], [1.98, 4.063, 19.496], [9.74, 7.219, 20.18], [0.506, 2.036, 22.019], [7.585, 1.519, 16.081], [4.697, 4.096, 20.12], [1.845, 0.162, 19.442], [0.838, 7.285, 23.829], [1.983, 9.034, 23.403], [9.895, 3.785, 22.305], [7.189, 9.229, 17.98], [8.528, 7.288, 23.779], [8.528, 0.286, 23.777], [6.264, 1.95, 18.726], [8.42, 8.967, 19.646], [4.646, 0.289, 22.301], [4.095, 9.892, 16.053], [5.757, 9.038, 22.013], [9.92, 0.616, 20.044], [8.479, 5.539, 21.819], [6.402, 3.198, 16.43], [0.248, 0.226, 17.736], [5.266, 2.733, 13.896], [7.731, 7.681, 15.316], [3.32, 0.503, 14.41], [5.344, 8.654, 12.481], [6.312, 7.595, 16.891], [0.997, 9.588, 13.26], [0.958, 0.911, 11.949], [8.981, 5.237, 15.369], [9.995, 2.307, 13.231], [9.946, 8.728, 18.064], [1.108, 5.597, 16.951], [8.594, 2.595, 14.836], [7.159, 7.53, 19.93], [2.633, 5.978, 14.528], [10.131, 8.73, 14.604]]}, "structure_after_r2SCAN": {"cell_angstrom": [10.5, 10.5, 29.0], "elements": "Si Si O O Si O Si O O O O O Si O O O Si O O O O Si O O Si O O O O O Si O O O O O O Si O O Si O O O Si O O O O O O Si O Si O O O Si O Si Si O Si Si Si Si Si O Si O Si O O O O Hf O Hf O O Hf O O Hf Hf Hf O Hf Hf O Hf O O O O O O O O Hf Hf O O O Hf Hf O Hf O O O O O Hf O O Hf Hf O O O Hf O O O O O Hf O O O Hf Hf O O O O Hf Hf Hf O O O O Tb Rb O O Rb Tb Tb O Rb Tb O O O O Rb O", "tags": "1110110010101001010011110011100110001110111001110010000001111010000001102221222211111211211112222121222122122211211222111121112111222122112121211111111111111111", "positions_angstrom": [[8.538, 8.429, 11.128], [0.052, 4.872, 11.183], [9.437, 7.747, 9.864], [8.092, 8.083, 7.635], [0.135, 2.593, 8.936], [7.603, 9.749, 10.737], [3.524, 4.917, 7.661], [3.116, 3.634, 6.716], [1.413, 9.875, 9.614], [4.098, 6.416, 5.169], [4.266, 3.084, 11.214], [0.769, 2.7, 5.74], [2.515, 0.884, 15.12], [2.774, 8.664, 6.139], [2.64, 6.227, 7.302], [7.618, 1.658, 9.606], [5.498, 5.743, 5.801], [0.309, 3.747, 10.034], [1.29, 6.825, 5.213], [4.812, 10.078, 5.733], [3.174, 8.077, 10.066], [4.514, 4.593, 10.536], [1.166, 6.09, 10.854], [3.692, 0.28, 10.624], [6.309, 0.128, 5.927], [5.06, 5.32, 7.308], [8.197, 10.038, 14.794], [3.8, 5.809, 11.402], [3.583, 4.568, 9.218], [6.863, 2.955, 7.37], [2.055, 2.389, 6.696], [5.114, 1.934, 9.076], [2.396, 7.758, 12.516], [10.346, 6.828, 7.554], [1.585, 2.335, 8.254], [8.13, 5.674, 8.648], [10.033, 9.464, 11.408], [7.524, 0.848, 11.023], [5.944, 1.099, 11.503], [6.619, 6.899, 5.745], [0.36, 0.127, 10.588], [10.145, 1.212, 9.63], [8.4, 8.202, 12.77], [3.594, 10.123, 8.168], [2.75, 7.057, 5.908], [8.914, 5.171, 11.087], [6.142, 4.848, 10.413], [7.277, 7.193, 10.798], [6.418, 1.572, 5.168], [9.166, 7.465, 5.313], [8.514, 1.469, 12.074], [3.431, 10.082, 6.562], [10.021, 4.987, 5.803], [7.791, 7.989, 6.028], [2.642, 0.963, 6.198], [6.151, 4.342, 5.194], [6.517, 0.387, 7.512], [2.556, 6.932, 11.147], [2.562, -0.242, 16.357], [2.997, 9.668, 9.604], [4.683, 1.589, 10.591], [9.66, 3.036, 7.723], [7.584, 5.698, 10.246], [9.029, 7.041, 8.474], [10.364, 6.546, 5.943], [6.956, 3.012, 5.737], [6.589, 1.735, 8.398], [8.534, 3.008, 5.341], [9.867, 3.431, 6.148], [0.313, 4.259, 12.646], [8.685, 8.536, 14.381], [7.341, 9.453, 5.475], [6.565, 6.765, 23.604], [8.958, 8.514, 21.596], [3.758, -0.236, 23.551], [2.44, 3.49, 17.199], [6.236, 1.515, 21.793], [10.374, -0.239, 22.082], [6.565, -0.234, 23.604], [3.708, 8.516, 21.594], [0.665, 6.441, 18.173], [9.221, 0.94, 17.498], [1.021, 0.787, 14.543], [6.244, -0.418, 18.466], [1.63, 1.678, 19.734], [7.709, 8.514, 23.181], [2.479, 6.768, 19.004], [8.71, 1.5, 19.464], [5.123, 6.765, 22.077], [4.275, 4.316, 17.548], [3.547, 8.573, 19.504], [2.951, 2.402, 15.511], [7.776, -0.325, 19.855], [6.236, 5.014, 21.792], [3.707, 1.516, 21.595], [1.316, -0.238, 23.607], [3.707, 5.018, 21.595], [4.899, 7.701, 15.211], [9.006, 3.266, 23.556], [8.476, 5.249, 19.471], [2.461, 5.012, 23.182], [6.565, 3.266, 23.606], [0.986, 8.514, 21.794], [1.4, 1.824, 17.76], [7.71, 5.014, 23.182], [2.461, 1.513, 23.182], [9.71, 5.149, 17.966], [7.71, 1.514, 23.182], [1.315, 3.263, 23.61], [3.756, 3.265, 23.55], [6.977, 5.254, 17.876], [4.826, 6.805, 19.967], [8.957, 1.516, 21.598], [6.21, 3.428, 18.052], [4.668, 8.686, 17.756], [3.757, 6.765, 23.553], [10.373, 6.762, 22.082], [5.124, 3.266, 22.078], [4.954, -0.481, 19.976], [10.417, 2.789, 19.967], [7.815, 3.357, 19.467], [3.869, 5.093, 19.524], [0.985, 5.013, 21.795], [5.943, 0.038, 16.322], [2.428, 3.557, 19.291], [10.201, 6.713, 19.974], [0.985, 1.513, 21.797], [7.895, 1.194, 16.007], [5.126, 3.574, 19.904], [2.296, -0.368, 19.195], [1.317, 6.763, 23.607], [2.462, 8.512, 23.181], [10.373, 3.262, 22.083], [7.562, 8.717, 17.8], [9.006, 6.765, 23.557], [9.006, -0.237, 23.555], [6.806, 1.456, 18.352], [8.834, 8.462, 19.435], [5.125, -0.234, 22.079], [4.418, 9.448, 15.824], [6.236, 8.516, 21.791], [10.374, 0.094, 19.811], [8.957, 5.017, 21.597], [6.652, 2.827, 16.2], [0.613, -0.265, 17.494], [5.425, 2.542, 13.865], [7.917, 7.37, 15.213], [3.612, 0.086, 14.18], [5.404, 8.555, 12.36], [6.496, 7.122, 16.789], [1.101, 9.408, 13.171], [1.073, 0.818, 11.859], [9.329, 5.023, 15.215], [10.219, 2.169, 13.16], [10.339, 8.206, 17.856], [1.565, 5.156, 16.734], [8.991, 2.314, 14.888], [7.621, 7.0, 19.746], [2.906, 5.717, 14.316], [10.313, 8.451, 14.562]]}, "notes_on_the_results": {"known_limit": "Where our DFT code holds a lanthanide's 4f shell in the core, it uses pslibrary's PAW files with an added f projector. That projector was set by agreement with VASP, so a repeat in VASP isn't wholly independent. "}, "run_times": ["melt and quench of 2 cells with the learned potential PET-MAD, 64 runs (160 atoms): 2,003 to 4,885 s each on 4 vCPUs (AMD EPYC, Intel Xeon).", "r²SCAN relaxation in our DFT code, 125 runs (160 atoms): 117 to 984 s each on 16 vCPUs (AMD EPYC, Intel Xeon).", "HSE06 single point in our DFT code, 4 runs (160 atoms): 508 to 634 s each on 16 vCPUs (AMD EPYC)."]}